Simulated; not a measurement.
{"formula": "La5PdZn4", "space_group": "P4/mmm", "property": "orbital make-up of the electronic states", "method": {"name": "r²SCAN, with Löwdin's projections of the states", "program": "our DFT code", "known_error": "In our tests on 61 crystals, our DFT code and VASP agreed within 0.05 eV on a centre and 1 point on a share nine times in ten, but another choice of orbitals often changes a share by 10 to 60% of itself, and typically moves a centre by 0.1 eV, or by 0.3 for an early metal's d and 0.7 for a metal's p."}, "notes": ["Our DFT code projects the states on free atoms' orbitals, made orthogonal by Löwdin's method, and our own script averages over energy, so counts and shares are approximate.", "A shell's centre is the mean energy of the middle 80% of its filled states, over all its element's atoms, and its marks are the means around their 10% and 90% points. Its count includes its share of the bonds, so a formally empty shell has one too.", "In our tests against measurement (in arXiv:1505.05245 and arXiv:2007.11150), r²SCAN put the d states of Zn and Cd 1.6 to 3.2 eV too high.", "Energies are from the Fermi level, and states are counted down to −12 eV, or −17 for La 5d and Zn 3d. A shell may have gaps between its marks, so its centre is a mean and needn't be a level. Weight in a distant band can pull a mark far out, and the centre too.", "Densities of states are of both spins, and are converged to about 5%, except beside narrow peaks and in dips. Those at the Fermi level are averaged over about 0.1 eV, so beside a steep edge they take in its tail.", "The rest of the states lies in shells that aren't named, such as most elements' outer s, or in no orbital, as between the atoms. Most metals' empty p shells aren't projected on, so their neighbours' counts and shares take in part of that weight.", "The d shell of La is wide enough to take in part of the neighbours' states, so its weight in the filled states and at the Fermi level can be too high.", "The f shell of La is empty in the free atom, so its count is mixed in from other states, and its weight in the filled states and at the Fermi level depends much on the projection."], "values": {"filled_shells": {"La 5d": {"electrons_per_atom": 2.5, "centre_eV": -1.66, "lower_mark_eV": -4.2, "upper_mark_eV": -0.2}, "La 4f": {"electrons_per_atom": 0.2, "centre_eV": -1.17, "lower_mark_eV": -3.9, "upper_mark_eV": -0.1}, "Pd 4d": {"electrons_per_atom": 9.2, "centre_eV": -3.16, "lower_mark_eV": -3.7, "upper_mark_eV": -2.5}, "Zn 3d": {"electrons_per_atom": 9.9, "centre_eV": -7.17, "lower_mark_eV": -7.2, "upper_mark_eV": -7.1}}, "states_at_the_fermi_level_per_eV_per_atom": 0.87, "mean_states_per_eV_per_atom_in_ranges_from_the_fermi_level": {"−1.5 to 0 eV": 0.76, "−0.3 to 0 eV": 0.93, "0 to 0.3 eV": 0.93, "0 to 1.5 eV": 1.03}, "shares_at_the_fermi_level_percent": {"La 5d": 71, "La 4f": 7, "Pd 4d": 2, "Zn 3d": 1, "the rest": 19}, "states_at_the_fermi_level_per_eV_per_atom_of_its_element": {"La 5d": 1.24, "La 4f": 0.13, "Pd 4d": 0.15, "Zn 3d": 0.019}}, "structure": {"cell": {"a": 3.754, "c": 18.523}, "sites": [["La", "1a", 0, 0, 0], ["La", "2g", 0, 0, 0.2015], ["La", "2g", 0, 0, 0.4054], ["Pd", "1d", 0.5, 0.5, 0.5], ["Zn", "2h", 0.5, 0.5, 0.1013], ["Zn", "2h", 0.5, 0.5, 0.3011]], "relaxed_in": "r²SCAN", "starting_structure": "a calculated one from the Alexandria database"}, "ground_state": {"method": "r²SCAN", "program": "our DFT code", "energy_above_hull_meV_per_atom": 15, "magnetic_order": "none"}, "notes_on_the_results": {"notes": ["Within 1.5 eV of the Fermi level the density of states, per eV and atom and averaged over about 0.1 eV, is highest (1.81) at +1.30 eV. Within 1.5 eV of the Fermi level it is lowest (0.47) at the lower end of that range."]}, "run_times": {"this_property": ["Our DFT code, r²SCAN single point with density of states (10 atoms, 300 k-points, 1,296-point k-mesh for the density of states): 25 s on 16 vCPUs (AMD EPYC)."]}}